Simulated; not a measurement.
{"formula": "Y3Zn9Al2", "space_group": "Immm", "property": "surface energy and work function", "of": {"face": "(0 1 1)", "termination": "half a plane of Zn, with Zn at 0.63 Å and YZnAl at 1.51 Å beneath it as cut"}, "method": {"name": "r²SCAN on a slab", "program": "dft", "known_error": "In our r²SCAN tests, work functions were 0.2 eV too low on average and up to 0.7 (37 faces of 16 crystals), and five elements' mean surface energies within 21% of measurement; compounds' are untested."}, "notes": ["The surface stress is rough: in our test on one face of a metal, it went from 0.8 to 1.9 N/m with the mesh and the thickness.", "The cut leaves half of one plane on each side, and a face that ends in a whole plane can have very different values.", "The cut breaks 24.2 Y–Zn (3.06 to 3.44 Å), 12.1 Zn–Zn (2.64 to 2.72 Å), 6.0 Y–Al (3.14 Å) and 6.0 Zn–Al (2.82 Å) bonds per nm², for the two new faces together.", "The slab is bare and stoichiometric. A learned potential (PET-OMat) chose its cut and starting positions, from which r²SCAN relaxed it. A reconstruction may have been missed, and no other thickness was tried."], "structure": {"cell": {"a": 4.223, "b": 9.328, "c": 12.593}, "sites": [["Y", "2a", 0, 0, 0], ["Y", "4i", 0, 0, 0.2997], ["Zn", "2d", 0.5, 0, 0.5], ["Zn", "8l", 0, 0.2773, 0.1393], ["Zn", "8l", 0, 0.3651, 0.3384], ["Al", "4h", 0, 0.2003, 0.5]], "relaxed_in": "r²SCAN", "starting_structure": "a calculated one from the Alexandria database", "slab": {"atoms": 56, "thickness_A": 15.0, "surface_cell": {"a": 8.12, "b": 8.45, "gamma": 105.1}}}, "values": {"surface_energy_J_per_m2": 1.26, "work_function_eV": 4.06, "tensile_surface_stress_averaged_over_directions_N_per_m": -0.1, "outer_atoms_move_out_from_slab_middle_A": {"Zn": -0.49}}, "ground_state": {"method": "r²SCAN", "program": "dft", "energy_above_hull_meV_per_atom": 8, "magnetic_order": "none"}, "notes_on_the_results": {"notes": ["Another cut of this face gives 1.28 J/m², as the mean of its two sides."]}, "run_times": {"this_property": ["The learned potential PET-OMat, first guess at the structure, which DFT may not use (14 atoms): 7 s on 4 vCPUs (AMD EPYC).", "The learned potential PET-OMat, screening and relaxations of candidate slabs, 3 runs (at most 112 atoms): from 38 s (1 face) to 5.4 min (13 faces) on 16 vCPUs, summing to 7.2 min.", "r²SCAN relaxation in a fixed cell, 4 runs (cell with vacuum, 5 steps): from 68 s (70 atoms, 12 k-points) to 2.0 min (56 atoms, 25 k-points) on 16 vCPUs (Intel Xeon), summing to 6.0 min.", "r²SCAN single point, 8 runs: from 40 s (70 atoms, 30 k-points, cell with vacuum) to 3.5 min (28 atoms, 91 k-points, cell with vacuum) on 16 vCPUs, summing to 15 min.", "Together these used 7.5 vCPU-hours.", "These runs were for 4 cuts of its faces together."]}}